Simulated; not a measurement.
{"property": "binding energies and charge levels of a defect pair", "host": "wurtzite AlN", "formula": "AlN", "space_group": "P6_3mc", "defect": "C on a site of N next to Zn on a site of Al", "symbol": "C_N–Zn_Al", "method": "The defects' values and the gaps are calculated by DFT, and not measured. The main ones are the hybrid HSE06's, with PBE0's and r²SCAN's beside them where those were obtained. The program is the DFT code, a plane-wave PAW code, at 420 eV, with one mean-value k-point in each supercell. In every functional the cell is held at r²SCAN's lattice, and the host's sites and the distances between them are r²SCAN's. At each charge r²SCAN relaxed many starts in the small cell (sites, bonds made or broken, spins and random moves), and the best of those in the main cell. HSE06 then relaxed the best few at the charges that might be stable, with further starts where a carrier might settle on one atom. PBE0, whose gap is wider, relaxed HSE06's lowest states again. Charged cells have Kumagai and Oba's correction (Phys. Rev. B 89, 195205), by our own code, with the static permittivity. Band edges are the perfect crystal's in the same functional, a hybrid's from a coarse mesh plus r²SCAN's change to a fine one, and they aren't shifted to the measured gap. As a check of the size, r²SCAN's lowest structures were relaxed again in the large cell. There is no spin–orbit coupling, dispersion term or vibrational energy. Each run's spin is collinear and fixed. Open shells with no net spin were tried only on dangling bonds in a covalent crystal, or where some moments had turned over by themselves. Holes on separate anions were mostly tried only with parallel spins, so their net spin is undecided.", "known_error": "Against 60 measured levels of pairs, most of them in Si and none a deep one in an oxide, this method's HSE06 missed by 0.09 eV on average and by at most 0.42, so close levels or spins may be in the wrong order, and 14 of the 60 came out metastable or at or beyond a band's edge. Against 18 measured binding energies HSE06 missed by 0.21 eV on average and by at most 0.74, nearly always binding too strongly. Other functionals' values weren't checked against measurements. Levels in wide-gap oxides and nitrides are probably less sure, since they move with the share of exact exchange. The large cell moved about 95% of r²SCAN's levels and bindings by 0.09 eV or less, though it tends to move a layered host's further. Searching 61 defects again, with three times the random moves, found a lower state in HSE06 for 5 of them, by 0.2 to 0.5 eV, and at 7 of 183 stable charges.", "definitions": "The two parts are nearest neighbours of their kinds of site, except where an atom has left its site and joins them, and an interstitial lies beside its partner or on an atom beside it. A binding energy is the separate parts' energy less the pair's, so it's positive where they attract. At a fixed charge the parts share it in the cheapest way that their counted states allow, which may leave a hole (h⁺) or an electron (e⁻) to the crystal. At a given Fermi level each has its own stable charge, and electrons come and go at that level. A neutral defect is the lowest of its neutral state and its charged ones with their carriers given to the crystal, at the band's edge or self-trapped. Each charge has the lowest sites, shape and spin that were found for it, so a level may join states on unlike sites. Levels are thermodynamic. Stable charges, structures and unlabelled values are HSE06's. A level at or just beyond an edge is of a localised state, and may lie inside the real gap, above all where HSE06's is too narrow. Another functional's values are for the same charges, from its own valence band, and may lie outside its own gap. They're left out where no such state was obtained in it, or its lowest isn't counted. A state isn't counted if a carrier has over 30% of its weight spread on the far half of the atoms, so shallow, hydrogen-like levels are missing, and such a donor or acceptor shows as charged across the gap. Nor is one in which the host breaks down at an extreme charge, by joining its anions with more holes than the parts bring or by further atoms leaving their sites, though most that have a milder charge's shape do count, as do most pairs with v_O at +2. Such states weren't searched in full. A state's energy is its cell's less the perfect cell's, with its electrons exchanged at the valence band's top and no reservoir for its atoms. Its nearest atoms are in Å from its middle. An atom's moment is the spin in its share of the cell, which can be a neighbour's dangling bond's. A small v is a vacancy.", "notes_with_values_in_HSE06_unless_they_name_another_method": ["Some of these results are doubtful; see the notes after them."], "band_gap_eV": {"HSE06": 5.6, "PBE0": 6.32, "r2SCAN": 4.88}, "binding_energies": {"at_fixed_charge": [{"reaction": "C_N(+4) + Zn_Al(0) → C_N–Zn_Al(+4)", "binding_eV": {"HSE06": 3.69, "PBE0": 3.7}}, {"reaction": "C_N(+3) + Zn_Al(0) → C_N–Zn_Al(+3)", "binding_eV": {"HSE06": 3.28, "PBE0": 3.28, "r2SCAN": 3.18, "r2SCAN_in_the_large_cell": 3.21}}, {"reaction": "C_N(0) + Zn_Al(0) → C_N–Zn_Al(0)", "binding_eV": {"HSE06": 1.13, "PBE0": 1.13, "r2SCAN": 1.03, "r2SCAN_in_the_large_cell": 1.04}}, {"reaction": "C_N(0) + Zn_Al(-1) → C_N–Zn_Al(-1)", "binding_eV": {"HSE06": 0.56, "PBE0": 0.56, "r2SCAN": 0.58, "r2SCAN_in_the_large_cell": 0.59}}, {"reaction": "C_N(-1) + Zn_Al(-1) → C_N–Zn_Al(-2)", "binding_eV": {"HSE06": -0.7, "PBE0": -0.7, "r2SCAN": -0.68, "r2SCAN_in_the_large_cell": -0.67}}], "by_fermi_level_in_HSE06": [{"fermi_level": "the valence band's top", "reaction": "C_N(+5) + Zn_Al(+1) + 2 e⁻ → C_N–Zn_Al(+4)", "binding_eV": {"HSE06": 3.45}}, {"fermi_level": "mid-gap", "reaction": "C_N(-1) + Zn_Al(-1) → C_N–Zn_Al(-1) + e⁻", "binding_eV": {"HSE06": -0.55}}, {"fermi_level": "the conduction band's bottom", "reaction": "C_N(-1) + Zn_Al(-1) → C_N–Zn_Al(-2)", "binding_eV": {"HSE06": -0.7}}], "between_neutral_defects_in_HSE06": {"binding_eV": {"HSE06": 1.13}, "with_their_carriers_in_the_crystal": []}, "further_apart_in_r2SCAN": {"charge": -2, "about": "Some pairings beyond nearest neighbours, on the nearest pair's kinds of site, each relaxed once at its spin, with no search. A negative energy means that it's bound more strongly.", "pairings": [{"sites_apart_Å": 3.08, "energy_above_the_nearest_pair_eV": {"r2SCAN": -0.18}}, {"sites_apart_Å": 3.64, "energy_above_the_nearest_pair_eV": {"r2SCAN": -0.27}}, {"sites_apart_Å": 3.64, "energy_above_the_nearest_pair_eV": {"r2SCAN": -0.26}}, {"sites_apart_Å": 4.37, "energy_above_the_nearest_pair_eV": {"r2SCAN": -0.27}}, {"sites_apart_Å": 4.37, "energy_above_the_nearest_pair_eV": {"r2SCAN": -0.24}}, {"sites_apart_Å": 4.37, "energy_above_the_nearest_pair_eV": {"r2SCAN": -0.23}}]}}, "stable_charges_in_HSE06": [4, 3, 0, -1, -2], "charge_transition_levels": [{"transition": "(+4/+3)", "above_valence_band_eV": {"HSE06": 0.85, "PBE0": 1.23}, "below_conduction_band_in_HSE06_eV": 4.75}, {"transition": "(+3/0)", "above_valence_band_eV": {"HSE06": 1.07, "PBE0": 1.45, "r2SCAN": 0.4, "r2SCAN_in_the_large_cell": 0.4}, "below_conduction_band_in_HSE06_eV": 4.53}, {"transition": "(0/-1)", "above_valence_band_eV": {"HSE06": 1.47, "PBE0": 1.83, "r2SCAN": 1.01, "r2SCAN_in_the_large_cell": 1.01}, "below_conduction_band_in_HSE06_eV": 4.13}, {"transition": "(-1/-2)", "above_valence_band_eV": {"HSE06": 2.94, "PBE0": 3.32, "r2SCAN": 2.48, "r2SCAN_in_the_large_cell": 2.48}, "below_conduction_band_in_HSE06_eV": 2.66}], "levels_of_metastable_charges_between": [{"transition": "(+3/+2)", "above_valence_band_eV": {"HSE06": 1.25, "r2SCAN": 0.76}, "below_conduction_band_in_HSE06_eV": 4.35}, {"transition": "(+2/+1)", "above_valence_band_eV": {"HSE06": 1.45, "r2SCAN": 0.23}, "below_conduction_band_in_HSE06_eV": 4.15}, {"transition": "(+1/0)", "above_valence_band_eV": {"HSE06": 0.52, "r2SCAN": 0.22}, "below_conduction_band_in_HSE06_eV": 5.08}], "parts_alone": {"C_N": {"stable_charges_in_HSE06": [5, 4, 1, 0, -1], "charge_transition_levels": [{"transition": "(+5/+4)", "above_valence_band_eV": {"HSE06": 0.11, "PBE0": 0.48, "r2SCAN": -0.63, "r2SCAN_in_the_large_cell": -0.66}, "below_conduction_band_in_HSE06_eV": 5.49}, {"transition": "(+4/+1)", "above_valence_band_eV": {"HSE06": 0.26, "PBE0": 0.64, "r2SCAN": -0.43, "r2SCAN_in_the_large_cell": -0.46}, "below_conduction_band_in_HSE06_eV": 5.33}, {"transition": "(+1/0)", "above_valence_band_eV": {"HSE06": 0.71, "PBE0": 1.08, "r2SCAN": 0.24, "r2SCAN_in_the_large_cell": 0.24}, "below_conduction_band_in_HSE06_eV": 4.89}, {"transition": "(0/-1)", "above_valence_band_eV": {"HSE06": 1.69, "PBE0": 2.06, "r2SCAN": 1.22, "r2SCAN_in_the_large_cell": 1.22}, "below_conduction_band_in_HSE06_eV": 3.91}], "levels_of_metastable_charges_between": [{"transition": "(+4/+3)", "above_valence_band_eV": {"HSE06": 0.43, "PBE0": 0.81, "r2SCAN": -0.13, "r2SCAN_in_the_large_cell": -0.15}, "below_conduction_band_in_HSE06_eV": 5.16}, {"transition": "(+3/+2)", "above_valence_band_eV": {"HSE06": 0.47, "PBE0": 0.85, "r2SCAN": -0.67, "r2SCAN_in_the_large_cell": -0.75}, "below_conduction_band_in_HSE06_eV": 5.12}]}, "Zn_Al": {"stable_charges_in_HSE06": [1, 0, -1], "charge_transition_levels": [{"transition": "(+1/0)", "above_valence_band_eV": {"HSE06": 0.13, "PBE0": 0.48, "r2SCAN": -0.14, "r2SCAN_in_the_large_cell": -0.15}, "below_conduction_band_in_HSE06_eV": 5.47}, {"transition": "(0/-1)", "above_valence_band_eV": {"HSE06": 0.9, "PBE0": 1.27, "r2SCAN": 0.55, "r2SCAN_in_the_large_cell": 0.56}, "below_conduction_band_in_HSE06_eV": 4.7}]}}, "states": [{"method": "HSE06", "charge": 6, "stable_for_fermi_levels_eV": null, "net_spin_μB": 0, "structure": "One Zn lies between the sites, with 3 N at 1.86 to 2.38 Å and 2 Al at 2.52 to 2.55 Å. One C lies between the sites, with 3 N at 1.35 to 1.41 Å and 2 Al at 2.23 to 2.32 Å. A 4-fold site of N is empty, 2.11 Å from the Zn and 2.46 Å from the C. A 4-fold site of Al is empty, 1.29 Å from the Zn and 1.37 Å from the C. The two empty sites are 1.89 Å apart. Those two atoms are 2.43 Å apart. Of the host's other atoms, these have drawn together: Al–N from 3.08 to 2.13 Å and Al–N from 3.08 to 2.11 Å. Of the host's other atoms, these have drawn apart: Al–N from 1.89 to 2.78 Å and Al–N from 1.90 to 3.14 Å.", "energy_eV": {"HSE06": -2642.037}, "of_which_Kumagai_Oba_correction_eV": 6.49}, {"method": "HSE06", "charge": 5, "stable_for_fermi_levels_eV": null, "net_spin_μB": 1, "structure": "One C lies between the sites, with 2 N at 1.23 Å, 1 Zn at 2.26 Å and 1 Al at 2.34 Å. One Zn lies between the sites, with 3 N at 1.95 to 2.29 Å, 1 C at 2.26 Å and 1 Al at 2.53 Å. A 4-fold site of N is empty, 2.63 Å from the C and 1.41 Å from the Zn. A 4-fold site of Al is empty, 1.07 Å from the C and 1.23 Å from the Zn. The two empty sites are 1.89 Å apart. Those two atoms are 2.26 Å apart. Of the host's other atoms, these have drawn together: Al–N from 3.08 to 2.10 Å and Al–N from 3.08 to 2.25 Å. Of the host's other atoms, these have drawn apart: Al–N from 1.90 to 3.02 Å. Its largest moments, in μB, are 0.34 on Zn, 0.13 on Al and 0.12 on Al.", "energy_eV": {"HSE06": -2642.641}, "of_which_Kumagai_Oba_correction_eV": 4.75}, {"method": "HSE06", "charge": 4, "stable_for_fermi_levels_eV": [0.0, 0.85], "net_spin_μB": 0, "structure": "One C lies between the sites, with 2 N at 1.23 to 1.24 Å, 1 Zn at 2.24 Å and 1 Al at 2.35 Å. One Zn lies between the sites, with 3 N at 2.00 to 2.45 Å, 1 C at 2.24 Å and 2 Al at 2.58 to 2.59 Å. A 4-fold site of N is empty, 2.64 Å from the C and 1.19 Å from the Zn. A 4-fold site of Al is empty, 1.06 Å from the C and 1.22 Å from the Zn. The two empty sites are 1.89 Å apart. Those two atoms are 2.24 Å apart. Of the host's other atoms, these have drawn together: Al–N from 3.08 to 2.23 Å. Of the host's other atoms, these have drawn apart: Al–N from 1.90 to 2.93 Å.", "energy_eV": {"HSE06": -2643.177}, "of_which_Kumagai_Oba_correction_eV": 3.089, "nearest_atoms": ["C 0.58 0.92 0.93", "Zn -0.46 -0.19 -0.72", "N 1.32 1.32 0.04", "N 0.07 0.62 2.02", "Al 1.52 -2.19 0.18", "N -1.67 1.39 -0.48", "Al -1.72 -2.23 0.21", "N -0.11 0.51 -2.90", "Al 1.74 1.57 2.86", "Al -0.06 -1.35 -3.00"]}, {"method": "HSE06", "charge": 3, "stable_for_fermi_levels_eV": [0.85, 1.07], "net_spin_μB": 1, "structure": "One C lies 0.73 Å from a 4-fold site of Al, with 2 N at 1.34 to 1.36 Å and 1 Zn at 1.95 Å. One Zn lies between the sites, with 1 C at 1.95 Å, 2 N at 2.04 to 2.33 Å and 2 Al at 2.52 to 2.60 Å. A 4-fold site of N is empty, 2.29 Å from the C and 1.16 Å from the Zn. Those two atoms are 1.95 Å apart. Of the host's other atoms, these have drawn together: Al–N from 3.08 to 2.22 Å. Its largest moments, in μB, are 0.31 on C and 0.15 on Zn.", "energy_eV": {"HSE06": -2642.33}, "of_which_Kumagai_Oba_correction_eV": 1.783, "nearest_atoms": ["C 0.55 0.98 0.77", "Zn -0.54 0.01 -0.53", "N 0.22 0.92 2.07", "N 1.46 1.67 0.04", "Al 1.60 -1.93 0.35", "N -1.68 1.69 -0.33", "Al -1.73 -2.01 0.38", "N -0.05 0.79 -2.67", "Al 1.71 1.81 2.92", "Al -0.02 -1.07 -2.83"], "next_state_found": {"method": "HSE06", "higher_by_eV": {"HSE06": 0.55}, "net_spin_μB": 1, "structure": "One C lies 0.87 Å from a 4-fold site of Al, with 2 N at 1.32 to 1.33 Å and 1 Zn at 1.93 Å. One Zn lies between the sites, with 1 C at 1.93 Å, 1 N at 1.99 Å and 3 Al at 2.47 to 2.51 Å. A 4-fold site of N is empty, 2.44 Å from the C and 1.11 Å from the Zn. Those two atoms are 1.93 Å apart. Its largest moments, in μB, are 0.34 on C, 0.13 on N, 0.13 on N and 0.11 on Zn."}}, {"method": "HSE06", "charge": 2, "stable_for_fermi_levels_eV": null, "net_spin_μB": 0, "structure": "One C lies 0.37 Å from a 4-fold site of N, with 1 N at 1.17 Å and 1 Al at 1.94 Å. One Zn lies 0.53 Å from a 4-fold site of Al, with 3 N at 1.98 to 2.23 Å and 1 C at 2.51 Å. A 4-fold site of N is empty, 3.38 Å from the C and 1.53 Å from the Zn. Those two atoms are 2.51 Å apart. Of the host's other atoms, these have drawn apart: Al–N from 1.89 to 3.10 Å.", "energy_eV": {"HSE06": -2641.079}, "of_which_Kumagai_Oba_correction_eV": 0.838}, {"method": "HSE06", "charge": 1, "stable_for_fermi_levels_eV": null, "net_spin_μB": 3, "structure": "One Zn lies on a 4-fold site of Al, with 3 N at 1.96 to 1.97 Å and 1 C at 2.07 Å. One C lies on a 4-fold site of N, with 1 Zn at 2.07 Å and 3 Al at 2.11 to 2.17 Å. Those two atoms are 2.07 Å apart. Its largest moments, in μB, are 1.78 on C, 0.11 on Zn, 0.11 on N, 0.10 on N and 0.10 on N.", "energy_eV": {"HSE06": -2639.628}, "of_which_Kumagai_Oba_correction_eV": 0.219}, {"method": "HSE06", "charge": 0, "stable_for_fermi_levels_eV": [1.07, 1.47], "net_spin_μB": 0, "structure": "One C lies on a 4-fold site of N, with 3 Al at 1.95 Å and 1 Zn at 2.35 Å. One Zn lies on a 4-fold site of Al, with 3 N at 1.95 Å and 1 C at 2.35 Å. Those two atoms are 2.35 Å apart.", "energy_eV": {"HSE06": -2639.112}, "of_which_Kumagai_Oba_correction_eV": 0, "nearest_atoms": ["C 0.00 0.00 1.17", "Zn 0.00 0.00 -1.17", "Al -1.66 0.96 1.53", "Al 1.66 0.96 1.53", "Al 0.00 -1.92 1.53", "N -1.66 0.96 -1.54", "N 1.66 0.96 -1.54", "N 0.00 -1.92 -1.54"], "next_state_found": {"method": "HSE06", "higher_by_eV": {"HSE06": 0.05}, "net_spin_μB": 2, "structure": "One C lies on a 4-fold site of N, with 3 Al at 1.95 to 2.02 Å and 1 Zn at 2.13 Å. One Zn lies on a 4-fold site of Al, with 3 N at 1.98 Å and 1 C at 2.13 Å. Those two atoms are 2.13 Å apart. Its largest moments, in μB, are 1.21 on C and 0.10 on Zn."}}, {"method": "HSE06", "charge": -1, "stable_for_fermi_levels_eV": [1.47, 2.94], "net_spin_μB": 1, "structure": "One C lies on a 4-fold site of N, with 3 Al at 1.91 Å and 1 Zn at 2.12 Å. One Zn lies on a 4-fold site of Al, with 3 N at 2.00 Å and 1 C at 2.12 Å. Those two atoms are 2.12 Å apart. Its largest moments, in μB, are 0.59 on C and 0.11 on Zn.", "energy_eV": {"HSE06": -2637.639}, "of_which_Kumagai_Oba_correction_eV": 0.179, "nearest_atoms": ["C 0.00 0.00 1.06", "Zn 0.00 0.00 -1.06", "Al 1.61 0.93 1.49", "Al -1.61 0.93 1.49", "Al 0.00 -1.86 1.49", "N -1.66 0.96 -1.62", "N 1.66 0.96 -1.62", "N 0.00 -1.92 -1.62"], "next_state_found": {"method": "HSE06", "higher_by_eV": {"HSE06": 0.1}, "net_spin_μB": 1, "structure": "One C lies on a 4-fold site of N, with 3 Al at 1.91 to 1.93 Å and 1 Zn at 2.10 Å. One Zn lies on a 4-fold site of Al, with 3 N at 1.99 to 2.01 Å and 1 C at 2.10 Å. Those two atoms are 2.10 Å apart. Its largest moments, in μB, are 0.60 on C and 0.12 on Zn."}}, {"method": "HSE06", "charge": -2, "stable_for_fermi_levels_eV": [2.94, 5.6], "net_spin_μB": 0, "structure": "One C lies on a 4-fold site of N, with 3 Al at 1.86 Å and 1 Zn at 1.99 Å. One Zn lies on a 4-fold site of Al, with 1 C at 1.99 Å and 3 N at 2.06 to 2.07 Å. Those two atoms are 1.99 Å apart.", "energy_eV": {"HSE06": -2634.696}, "of_which_Kumagai_Oba_correction_eV": 0.763, "nearest_atoms": ["C 0.00 0.00 1.00", "Zn 0.00 0.00 -1.00", "Al 1.57 0.91 1.41", "Al -1.57 0.91 1.41", "Al 0.00 -1.82 1.41", "N -1.66 0.96 -1.74", "N 1.67 0.96 -1.74", "N 0.00 -1.93 -1.74"], "next_state_found": {"method": "HSE06", "higher_by_eV": {"HSE06": 0.12}, "net_spin_μB": 0, "structure": "One C lies on a 4-fold site of N, with 3 Al at 1.86 to 1.88 Å and 1 Zn at 1.96 Å. One Zn lies on a 4-fold site of Al, with 1 C at 1.96 Å and 3 N at 2.05 to 2.07 Å. Those two atoms are 1.96 Å apart."}}], "search": {"charges_tried": [-4, -3, -2, -1, 0, 1, 2, 3, 4, 5, 6], "r2SCAN_relaxations_in_the_small_cell": 642, "r2SCAN_relaxations_in_the_main_cell": 74, "HSE06_relaxations": 45}, "host_crystal": {"lattice": "relaxed in r²SCAN", "primitive_cell_Å": ["3.1066 0.0000 0.0000", "-1.5533 2.6904 0.0000", "0.0000 0.0000 4.9785"], "atoms_Å": ["Al 0.0000 1.7936 0.0010", "Al 1.5533 0.8968 2.4902", "N 0.0000 1.7936 1.9008", "N 1.5533 0.8968 4.3900"], "static_permittivity_in_r2SCAN_xx_yy_zz": [7.7, 7.7, 9.1], "supercells": {"small": {"atoms": 72, "nearest_image_Å": 9.6}, "main": {"atoms": 160, "nearest_image_Å": 12.4, "matrix": [[-4, 0, 0], [1, -2, 2], [2, 5, 0]], "k_point": [0.188, 0.145, 0.25]}, "large": {"atoms": 320, "nearest_image_Å": 15.9}}}, "notes_on_the_results": {"notes_with_values_in_HSE06_unless_they_name_another_method": ["C_N–Zn_Al(+4) is metastable: in r²SCAN the same atoms are 0.64 eV lower as another defect, which isn't counted and wasn't itself searched. There: One C lies 0.62 Å from a 4-fold site of Al, with 3 N at 1.39 to 1.44 Å and 1 Zn at 2.18 Å. One Zn lies 0.78 Å from a 4-fold site of N, with 1 C at 2.18 Å, 3 N at 2.26 to 2.43 Å and 3 Al at 2.45 to 2.57 Å. Those two atoms are 2.18 Å apart. Of the host's other atoms, these have drawn together: Al–Al from 3.07 to 2.54 Å, Al–Al from 3.07 to 2.54 Å and Al–N from 3.08 to 2.02 Å.", "C_N–Zn_Al(+4) has a charge correction of 3.1 eV, so its energy is less sure.", "C_N–Zn_Al(+4) fits a point charge poorly, so its correction may be off by 0.2 eV, by a rough estimate.", "C_N–Zn_Al(+3) has rearranged so that the C lies 0.73 Å from a site of Al, so its binding and levels aren't those of a plain pair on nearest sites.", "C_N–Zn_Al(0) has another spin within 0.1 eV, so its spin is undecided.", "C_N(+5) has a charge correction of 4.5 eV, so its energy is less sure.", "C_N(+5) fits a point charge poorly, so its correction may be off by 0.3 eV, by a rough estimate.", "C_N(+4) has a charge correction of 2.9 eV, so its energy is less sure.", "C_N(+4) fits a point charge poorly, so its correction may be off by 0.2 eV, by a rough estimate."]}, "run_times": ["search of many r²SCAN relaxations, four at a time, in the small cell, 15 runs (72 atoms): 384 to 1,130 s each on 16 vCPUs (AMD EPYC, Intel Xeon).", "r²SCAN relaxation, in the main cell, 81 runs: 26 to 195 s each on 8 vCPUs (AMD EPYC, Intel Xeon).", "HSE06 band edges, in the primitive cell (4 atoms): 8 s on 32 vCPUs (AMD EPYC).", "r²SCAN band edges, in the primitive cell, 2 runs (4 atoms): 6 to 10 s each on 32 vCPUs (AMD EPYC).", "HSE06 relaxation, in the main cell, 46 runs: 5 to 22 s each on one H100.", "r²SCAN relaxation, in the large cell: 29 s on 32 vCPUs (AMD EPYC).", "r²SCAN relaxation, in the large cell, 5 runs: 5 to 8 s each on one H100.", "PBE0 relaxation, in the main cell, 6 runs: 4 to 7 s each on one H100.", "PBE0 band edges, in the primitive cell (4 atoms): 9 s on 32 vCPUs (AMD EPYC)."]}